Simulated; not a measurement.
{"formula": "NaHgMnCl6", "space_group": "C2/c", "property": "magnetic ground state among collinear orders", "method": {"name": "r²SCAN+U+rVV10 (U = 1.7 eV on Mn)", "program": "dft", "known_error": "On oxides and halides with a U in our tests, it told rightly whether a magnet has a net moment or is an antiferromagnet in 158 of 184, missed measured ordered moments by 0.3 μB on average, and gave an order to 10 of 11 that really have none. Its competing phases and elements may have used any of our builds. Put on one zero, their energies agreed within 0.13 meV per atom in nine of ten, but about one magnetic run in fifty ended in another state."}, "notes": ["The moments are spins alone, and a site's is that within a sphere whose radius is about 0.4 of its atom's shortest bond.", "A label such as Cl2 counts that element's sites, in the structure's order.", "The values with spin–orbit coupling rest on a further run, with no atom moved and the spins started along c. All the others leave it out.", "In our tests on five chlorides and bromides, the gap in r²SCAN with a U was up to 1.5 eV too narrow."], "caution": "Some of these results are doubtful; see the notes after them.", "values": {"magnetic_order": "antiferromagnetic", "kind_of_order_is_decided_in_this_method": true, "net_moment_μB_per_formula_unit": 0.0, "site_moments_μB": {"Mn": [3.79, -3.79], "Cl2": [0.05, -0.05], "Cl3": [0.04, -0.04], "Cl1": [0.05, -0.05]}, "with_spin_orbit": {"sizes_of_spin_moments_μB": {"Mn": 3.79}}, "without_it_on_the_same_k_points": {"sizes_of_spin_moments_μB": {"Mn": 3.79}}, "list_of_orders": [{"order": "the ground state's order (spins opposed in half of the Mn–Mn pairs at 6.40 Å, half at 6.89 Å and all at 7.28 Å)", "energy_meV_per_magnetic_atom": -1.0}, {"order": "spins opposed in all of the Mn–Mn pairs at 6.40 Å, 1/3 at 6.89 Å and none at 7.28 Å", "energy_meV_per_magnetic_atom": -0.5}, {"order": "spins opposed in half of the Mn–Mn pairs at 6.40 Å, half at 6.89 Å and half at 7.28 Å", "energy_meV_per_magnetic_atom": -0.5}, {"order": "spins opposed in all of the Mn–Mn pairs at 6.40 Å, 1/3 at 6.89 Å and half at 7.28 Å", "energy_meV_per_magnetic_atom": -0.4}, {"order": "parallel spins", "energy_meV_per_magnetic_atom": 0}]}, "structure": {"cell": {"a": 6.882, "b": 10.79, "c": 11.821, "beta": 93.94}, "sites": [["Na", "4a", 0, 0, 0], ["Hg", "4e", 0, 0.311, 0.25], ["Mn", "4e", 0, 0.6636, 0.25], ["Cl", "8f", 0.1365, 0.4907, 0.8685], ["Cl", "8f", 0.1521, 0.1889, 0.8657], ["Cl", "8f", 0.2004, 0.1615, 0.3742]], "relaxed_in": "r²SCAN+U+rVV10 (U = 1.7 eV on Mn)", "starting_structure": "a calculated one from the Alexandria database"}, "ground_state": {"method": "r²SCAN+U+rVV10", "program": "dft", "energy_above_hull_meV_per_atom": 25}, "notes_on_the_results": {"notes": ["By their coarse meshes of k-points, the list's energies can be several meV off.", "The crystal's relaxation began in space group P-31c with 18 atoms in the primitive cell, and didn't keep that symmetry.", "Spins are opposed in half of the Mn–Mn pairs at 6.40 Å and in half at 6.89 Å. The spins form (1 1 −1) layers 0.9 to 4.4 Å apart, two up and two down. With its spins parallel, the net moment is 4.00 μB per formula unit, which counts the spin outside the spheres too.", "This is the lowest state found from ten collinear starts. The list's distances and energies, per Mn, are from rougher runs with fewer k-points, on the structure relaxed from parallel spins. With the full k-points, and relaxed only where that promised a gain, this state lies 1.0 meV per Mn below parallel spins. Relaxing this order promised next to no gain, so its structure is the one to which the parallel start relaxed. The list leaves out further states, from −0.3 up.", "The electrons with a U may settle in several states, and this is the lowest that a search found in this cell."]}}